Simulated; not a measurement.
{"formula": "BaCaMg2Ga2", "space_group": "P-3m1", "property": "orbital make-up of the electronic states", "method": {"name": "r²SCAN, with Löwdin's projections of the states", "program": "our DFT code", "known_error": "In our tests on 61 crystals, our DFT code and VASP agreed within 0.05 eV on a centre and 1 point on a share nine times in ten, but another choice of orbitals often changes a share by 10 to 60% of itself, and typically moves a centre by 0.1 eV, or by 0.3 for an early metal's d and 0.7 for a metal's p."}, "notes": ["Our DFT code projects the states on free atoms' orbitals, made orthogonal by Löwdin's method, and our own script averages over energy, so counts and shares are approximate.", "A shell's centre is the mean energy of the middle 80% of its filled states, over all its element's atoms, and its marks are the means around their 10% and 90% points. Its count includes its share of the bonds, so a formally empty shell has one too.", "Energies are from the Fermi level, and states are counted down to −17 eV. A shell may have gaps between its marks, so its centre is a mean and needn't be a level. Weight in a distant band can pull a mark far out, and the centre too.", "Densities of states are of both spins, and are converged to about 5%, except beside narrow peaks and in dips. Those at the Fermi level are averaged over about 0.1 eV, so beside a steep edge they take in its tail.", "The rest of the states lies in shells that aren't named, such as most elements' outer s, or in no orbital, as between the atoms. Most metals' empty p shells aren't projected on, so their neighbours' counts and shares take in part of that weight.", "The empty d shells of Ba and Ca are projected on for the shares, and not for the counts.", "The d shells of Ba and Ca are wide enough to take in part of the neighbours' states, so their weight at the Fermi level can be too high.", "These states are calculated without spin–orbit coupling, which would split Ba 5p."], "values": {"filled_shells": {"Ba 5p": {"electrons_per_atom": 6.0, "centre_eV": -14.02, "lower_mark_eV": -14.1, "upper_mark_eV": -14.0}, "Ga 4s": {"electrons_per_atom": 1.7, "centre_eV": -5.9, "lower_mark_eV": -6.9, "upper_mark_eV": -3.1}, "Ga 4p": {"electrons_per_atom": 3.5, "centre_eV": -1.34, "lower_mark_eV": -3.1, "upper_mark_eV": -0.3}}, "states_at_the_fermi_level_per_eV_per_atom": 0.51, "mean_states_per_eV_per_atom_in_ranges_from_the_fermi_level": {"−1.5 to 0 eV": 0.62, "−0.3 to 0 eV": 0.53, "0 to 0.3 eV": 0.61, "0 to 1.5 eV": 0.41}, "shares_at_the_fermi_level_percent": {"Ga 4p": 54, "Ba 5d": 24, "Ca 3d": 13, "Ga 4s": 1, "the rest": 8}, "states_at_the_fermi_level_per_eV_per_atom_of_its_element": {"Ba 5d": 0.72, "Ca 3d": 0.4, "Ga 4s": 0.019, "Ga 4p": 0.83}}, "structure": {"cell": {"a": 4.883, "c": 8.177}, "sites": [["Ba", "1a", 0, 0, 0], ["Ca", "1b", 0, 0, 0.5], ["Mg", "2d", "1/3", "2/3", 0.318], ["Ga", "2d", "1/3", "2/3", 0.7]], "relaxed_in": "r²SCAN", "starting_structure": "a calculated one from the Alexandria database"}, "ground_state": {"method": "r²SCAN", "program": "our DFT code", "energy_above_hull_meV_per_atom": 32, "magnetic_order": "none"}, "notes_on_the_results": {"notes": ["Within 1.5 eV of the Fermi level the density of states, per eV and atom and averaged over about 0.1 eV, is highest (0.92) at −0.50 eV. It stays above half of that from −1.18 to +0.42 eV. Within 1.5 eV of the Fermi level it is lowest (0.30) at +0.90 eV."]}, "run_times": {"this_property": ["Our DFT code, r²SCAN single point with density of states, 2 runs (6 atoms, 405 k-points, 2,048-point k-mesh for the density of states): 11 to 12 s each on 16 vCPUs (AMD EPYC).", "Of these, the runs added for the analysis of the shells (methods run: r²SCAN) used 3.2 vCPU-minutes.", "Of these, the runs added for the analysis of the Fermi level (methods run: r²SCAN) used 2.9 vCPU-minutes.", "A calculation may also rest on runs that weren't added for it."]}}